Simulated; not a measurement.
{"formula": "Mn3RhAs4", "space_group": "P2/m", "property": "a calculation that gave no result", "of": {"calculation": "magnetocrystalline anisotropy", "settings": {"functional": "r2SCAN", "self-consistent": false}}, "method": {"name": "magnetocrystalline anisotropy, for the crystal as relaxed in r²SCAN", "program": "dft"}, "notes": ["The remaining notes are on the crystal's structure and ground state.", "r²SCAN can give a metal moments that are too large, or that the real one lacks, and can choose the wrong order.", "r²SCAN's large moments on Mn made several metals' volumes over 5% too large in our tests."], "caution": "The crystal's structure or ground state is in some doubt; see the notes after the results.", "structure": {"cell": {"a": 5.609, "b": 3.793, "c": 6.5, "beta": 90.16}, "sites": [["Mn", "1a", 0, 0, 0], ["Mn", "1d", 0.5, 0, 0], ["Mn", "1f", 0, 0.5, 0.5], ["Rh", "1h", 0.5, 0.5, 0.5], ["As", "2m", 0.2648, 0, 0.3374], ["As", "2n", 0.257, 0.5, 0.8333]], "relaxed_in": "r²SCAN", "starting_structure": "a calculated one from the Open Quantum Materials Database"}, "ground_state": {"method": "r²SCAN", "program": "dft", "energy_above_hull_meV_per_atom": 47, "magnetic_order": "ferromagnetic"}, "notes_on_the_results": {"notes": ["The anisotropy is not settled, since spin–orbit coupling cants the spins or mixes the levels too strongly for second variation to hold. Second variation gives K = 0.296 MJ/m³, which isn't given as a value. Spin–orbit coupling is added to the collinear state by second variation. In r²SCAN the spin moments within atomic spheres are Mn2 3.68, Mn1 3.87, Mn3 3.90, Rh 0.34, As1 −0.11, As2 −0.12 μB. The net spin moment gives μ₀M = 0.99 T. The magnetic atoms are taken to be those of Mn2, Mn1 and Mn3. The finest k-mesh has 8,100 points, with 85 empty bands and a smearing of 0.1 eV.", "The remaining notes are on the crystal's structure and ground state.", "The crystal's relaxation moved far from the starting structure.", "The crystal's relaxation began in space group Pm with 8 atoms in the primitive cell, and ended within 0.03 Å of the higher symmetry of space group P2/m."]}, "run_times": {"this_calculation": ["r²SCAN single point with force-theorem magnetic anisotropy, 3 runs (8 atoms, 300 k-points, spin-polarised): from 87 s to 13 min (8,100-point k-mesh for the non-self-consistent bands) on 16 vCPUs (AMD EPYC), summing to 19 min.", "pymatgen, Ewald sums of magnetic dipoles: 1 s on 4 vCPUs (AMD EPYC).", "Together these used 5.1 vCPU-hours."]}}